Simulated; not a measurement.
{"formula": "Mg3Ni2Ge", "space_group": "Fd-3m", "property": "electric field gradients and quadrupole couplings", "method": {"name": "r²SCAN", "program": "our DFT code", "known_error": "In our tests on 74 crystals, 83 quadrupole couplings of various elements lay typically 10% from the measured ones, and within 25% four times in five, though small ones can be far off."}, "notes": ["The gradients are for atoms at rest. Vzz is the tensor's principal value of largest size. A coupling is the size of eQVzz/h, for the isotope's tabulated quadrupole moment Q (Stone, IAEA, INDC(NDS)-0833, 2021).", "The gradient at Ni is less sure than the known error says. In our repeats of gradients over 0.3 × 10²¹ V/m² that passed our other checks, our DFT code's and VASP's sizes differed by over a quarter at 17 of 48 sites of Ni and 12 of 44 of Ir, against 4% of all others."], "caution": "Some of these results are doubtful; see the notes after them.", "structure": {"origin_choice": 2, "cell": {"a": 11.377}, "sites": [["Mg", "48f", 0.4292, 0.125, 0.125], ["Ni", "32e", 0.2068, 0.2068, 0.2068], ["Ge", "16c", 0, 0, 0]], "relaxed_in": "r²SCAN", "starting_structure": "a guess, made by putting other elements into another crystal's structure, and relaxing or resizing it with learned potentials"}, "values": {"sites": {"Mg": {"Vzz_1e21_V_per_m2": -1.37, "asymmetry": 0.16, "Vzz_axis": "along ⟨110⟩ (towards a neighbouring Ni)", "isotope": "25Mg", "quadrupole_coupling_size_MHz": 6.58, "highest_NQR_line_MHz": 1.96}, "Ni": {"Vzz_1e21_V_per_m2": -3.02, "asymmetry": 0.0, "isotope": "61Ni", "quadrupole_coupling_size_MHz": 11.8, "highest_NQR_line_MHz": 5.92}, "Ge": {"Vzz_1e21_V_per_m2": -9.23, "asymmetry": 0.0, "isotope": "73Ge", "quadrupole_coupling_size_MHz": 43.7, "highest_NQR_line_MHz": 7.29}}}, "ground_state": {"method": "r²SCAN", "program": "our DFT code", "energy_above_hull_meV_per_atom": 0, "magnetic_order": "none"}, "notes_on_the_results": {"notes": ["At Ni and Ge, a coarser mesh of k-points may change the gradient by up to a quarter, or by 0.04 × 10²¹ V/m² where it is small."]}, "run_times": {"this_property": ["Our DFT code, r²SCAN single point with electric field gradients (24 atoms, 8×8×8 k-mesh): 13 s on 16 vCPUs (AMD EPYC).", "Our DFT code, r²SCAN single point with electric field gradients (24 atoms, 6×6×6 k-mesh): 15 s on 4 vCPUs (AMD EPYC).", "Together these used 4.5 vCPU-minutes."]}}